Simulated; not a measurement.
{"formula": "Ba2In2O5", "space_group": "Ima2", "property": "point defect", "of": {"defect": "Gd on In's site", "site": ["In", "4a", 0, 0, 0.4952]}, "method": {"name": "r²SCAN supercell at one k-point, searched from several starting structures in PBEsol, corrected for its size, and set against HSE06's band edges, with the 4f electrons of Gd held in the core, as many as Gd³⁺ has", "program": "VASP 6.6.1, with our DFT code for the band edges and the permittivity, and pydefect 0.10.1 for the correction", "known_error": "This sort of defect wasn't checked systematically, but donors' levels deeper than 0.1 eV were 0.4 eV from measured ones on average, and anion vacancies' 0.6 eV; any level at which the 4f shell of Gd gains or loses an electron is missing, and so is any charge that needs one; formation energies were 0.5 eV off for Schottky and Frenkel pairs, nearly all in halides, and a like calculation of neutral oxygen vacancies was 0.8 eV off."}, "notes": ["The 4f electrons of Gd are held in the core, so any band edge, level or trapping that they would bring is left out.", "An electron that might trap itself beside it wasn't sought. Only the nearest neighbours are listed, so longer bonds may be left out.", "The remaining notes are on the crystal's structure and ground state.", "The gap of an oxide of Zn, Cd, In or tetravalent Sn in r²SCAN is often half the real one."], "caution": "Some of these results are doubtful; see the notes after them.", "values": {"stable_charges": null, "transition_levels": null}, "structure": {"cell": {"a": 16.709, "b": 6.135, "c": 5.983}, "sites": [["Ba", "8c", 0.1089, 0.0153, 0], ["In", "4a", 0, 0, 0.4952], ["In", "4b", 0.25, 0.5633, 0.0263], ["O", "4b", 0.25, 0.6332, 0.3687], ["O", "8c", 0.0081, 0.7459, 0.2488], ["O", "8c", 0.1371, 0.0537, 0.4742]], "relaxed_in": "r²SCAN", "starting_structure": "a calculated one from the Materials Project"}, "ground_state": {"method": "r²SCAN", "program": "our DFT code", "energy_above_hull_meV_per_atom": 1, "magnetic_order": "none"}, "notes_on_the_results": {"notes": ["Charges from +2 to −2 were calculated, in a supercell of 90 atoms whose images lie 12.6 Å apart. There, at one mean-value k-point, away from Γ, VASP relaxed 16 defect structures with PBEsol, and then, with r²SCAN, the best at each charge that the defect held. A relaxation stops, often at its first step in the second functional, once it is predicted to gain under 4 meV more in the first or 8 meV in the second, and that gain is counted. One that runs out of steps may have up to 50 meV left. The size correction (after Kumagai and Oba) uses a static permittivity of 13.0 to 16.7 by axis. Of two sites it is on the one that is lowest at a charge of 0, by 0.45 eV in PBEsol. Its other charges were started only there, and on another site its levels may differ.", "The band edges are HSE06's, by our DFT code, 2.2 eV apart. Aligned by the mean electrostatic potential, HSE06's valence-band top lies 0.57 eV below r²SCAN's, and its conduction-band bottom 0.23 eV above r²SCAN's, whose gap is 1.38 eV with the supercell's settings. Unless it is said below, a deep level stays put while those edges move, so its depth changes by that edge's shift.", "The defect's levels aren't settled, since the search for a trapped hole found only one that has at most a quarter of its orbital on any one atom, and whose depth this method can't give.", "What follows is what came out all the same, and none of it is settled. The states that are counted give no level in the gap.", "At a charge of 0, it has 6 O at 2.23 to 2.35 Å, where In had 6 O at 2.14 to 2.32 Å.", "Formation energy, not settled: −0.29 eV with the Fermi level in mid-gap (−0.29 eV at the valence-band top and −0.29 eV at the conduction-band bottom), under the conditions of growth that favour the defect most, with chemical potentials, counted from the elements at 0 K, of −4.67 eV for Gd and 0.00 eV for In, in equilibrium with solid Ba₃In₂O₆ from the Materials Project and solid BaGdInO₄ from OQMD. Where the energy is below zero, the defect would form until it had moved the Fermi level. These energies put the crystal 1 meV per atom above its competing phases of other formulas, which is within the functional's error, so it is taken as level with them, which narrows the chemical potentials' range or fixes them.", "These further numbers aren't settled. At a charge of +1 the search for a trapped hole found one that is bound by 0.09 eV, but only 20% of it lies on its leading atom. The distortion that traps the hole costs 0.51 eV, so that its light would peak at 1.59 eV.", "The remaining notes are on the crystal's structure and ground state.", "Learned potentials relaxed some other structures of this formula and put them higher, and DFT didn't calculate them, so one may still be lower."]}, "run_times": {"this_property": ["Our DFT code, r²SCAN single point (18 atoms, 32 k-points): 19 s on 4 vCPUs (Intel Xeon Platinum 8375C).", "Our DFT code, HSE06 single point (18 atoms, 64 k-points): 1.8 min on 16 vCPUs (AMD EPYC).", "Our DFT code, r²SCAN single point with band energies (18 atoms, 64 k-points, bands at 4 k-points): 21 s on 4 vCPUs (AMD EPYC).", "Our DFT code, r²SCAN DFPT Γ-point phonons, permittivity and Born charges with their ground state (18 atoms, 72 k-points, further k-points of its own for the field's response): 2.1 min on 16 vCPUs (Intel Xeon).", "pydefect, finite-size charge corrections, 19 runs: 2 to 5 s each on 4 vCPUs (AMD EPYC), summing to 50 s.", "Its runs, timed or not, include those on the perfect crystal, and any on an element, but not those behind its hull of competing phases."]}}